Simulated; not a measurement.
{"step": "SiH3Cl* → SiH3* + Cl*", "covered_by": "CO*, 12 in the cell, or 9.6 a nm²", "face": "tetragonal WSi₂(112)", "about": "Part of a network of reactions for the thermal atomic layer deposition of WSi2 on itself. The slab was cut from the crystal at rev-vdW-DF2's lattice (a = 3.226, c = 7.858 Å), and is 8.4 Å thick, with its lowest 57% of atoms held and Si outermost. In rev-vdW-DF2 it had the lowest surface energy of 19 endings of 9 low-index faces that aren't polar, each in its smallest cell, at chemical potentials midway between those of the film's equilibria with its two neighbouring solids. In rev-vdW-DF2's tests of this slab with Cl, CO and an adatom, a finer k-mesh than the energies' moved an energy of adsorption by up to 0.005 eV (0.3%), a wider cell (where the site was the same) by 0.04 eV (2.4%), and more held layers by 0.09 eV (5.5%), where the percentages are of those energies' mean size. Its outer atoms shift off their symmetric places, in patterns that lie within 0.02 eV a cell of one another. The film is taken to be this form of the crystal, though it may grow in another, or be amorphous.", "method": "Plane-wave PAW DFT in our DFT code. rev-vdW-DF2 made the structures and vibrations, from starts that learned potentials proposed, and r²SCAN+rVV10, optB88-vdW and RPBE are single points on those structures. optB88-vdW is close kin to rev-vdW-DF2, so their agreement shows little. RPBE has no dispersion, so it binds large fragments too weakly, to the slab and to each other. A star marks what is adsorbed. Energies are electronic, with no zero-point energy unless they say so. PET-MAD ran with D3 dispersion. The slab is W24Si60, with its lowest 48 atoms held, in a cell of 1.24 nm² by 25 Å, with a dipole correction. Its k-mesh is 2×2 shifted for structures and 3×3 for energies, which are extrapolated from a Gaussian smearing of 0.2 eV. Each energy had a search for lower electronic states. rev-vdW-DF2's also tested for a magnet, and the other methods have spin only where it found one. In a bond or a structure the slab's atoms are marked (s) and the layer's (l), and z is from the slab's highest atom under the layer alone. Atoms count as bonded within 1.22 times the sum of their covalent radii plus 0.1 Å, and hollows of different stacking aren't told apart. Wavenumbers are with the slab held still, so by the reduced mass the stretch of a bond to one of its atoms is too low, by up to about half where that atom is much the lighter. The layer is held still too, so the stretch of a heavy atom's bond to one of its light atoms can be several times too low. The layer's copies are spectators, and whatever the equation names is added to them. Every structure has that same count, which stay whole on the slab but are arranged anew, and its energy is taken against the layer alone, as its own search arranged it, which needn't be the lowest way. What is added can squeeze the spectators into the rest of a small cell, which can cost more than on a wide face at this coverage. Only a metal atom that is added, bare or in a complex, may bond to spectators, and not if one of its ligands is their like. Any other bond to one counts as another species, and so as another step. Whether such a layer would form, or last at a process's temperature, isn't tested here. Each reactant and product is at its lowest found, in a cell of its own with the whole layer. But SiH3Cl* was sought by landing the free molecule, so a lower form may lie behind a barrier. A path may pass through such a form, and the values still count from the given one.", "the_layer_alone_in_rev-vdW-DF2": {"copies_by_their_bonds": {"C to 2 Si": 5, "C to 1 W": 3, "C to 1 Si and 1 W": 3, "C to 1 Si": 1}, "it_rebuilds_the_face": "It moves atoms of the slab by up to about 1.7 Å."}, "search": "The learned potential PET-MAD began 18 scans and 40 guesses with the bonds half made, tried tops in 112 further arrangements of the spectators, and refined the lowest. DFT tried 3 of its lowest paths, and a lower one may exist. Moves between sites, of the spectators too, are taken to be faster than the step.", "known_errors": ["Against 15 barriers of small molecules on Ru, Rh, Ir and NiAl, derived from measurements (three are those of functionals that match molecular beams, one of them RPBE), the mean absolute error was 0.41 eV (46% of the mean size) in rev-vdW-DF2, 0.50 (55%) in r²SCAN+rVV10, 0.35 (39%) in optB88-vdW and 0.16 (18%) in RPBE. On average rev-vdW-DF2 put the 7 from the gas 0.56 eV (77%) too low, the 5 splittings on the surface 0.29 eV (31%) too low and the 3 recombinations 0.28 eV (22%) too high. In rev-vdW-DF2, 29 differences between them of over 0.2 eV (0.87 on average) were 58% off, and 86% had the right sign. So rev-vdW-DF2 missed our pass mark (0.2 eV and 25%, with differences under 50% off and 85% right in sign). RPBE met it. Trends between faces are barely tested. No measured case had a halogen, a precursor or a large ligand, or was on Mo or a silicide.", "That check is of clean faces. Among spectators only two values were checked, water's binding among O on Ru and CO's barrier to burning among O on Rh (with 0.44 of a layer, against the measured 0.5), and the mean absolute error was 0.18 eV (20% of the mean size) in rev-vdW-DF2, 0.33 (37%) in r²SCAN+rVV10, 0.18 (21%) in optB88-vdW and 0.27 (30%) in RPBE. These are too few for a pass.", "A lower arrangement may exist. A fragment that is no step's reactant has seldom had such a start.", "Of 161 random states and tops on covered faces, a search twice as long from another seed found one lower by over 0.1 eV for 29 (18%), by 1.12 eV at most, and only a higher one for 25. It found one for 1 of the 2 that had none.", "In 14 random cases with no spin in the narrower cells, VASP's r²SCAN+rVV10 gave the saddles' heights over their two ends within 0.008 eV of this program's on average (1.0% of their mean size), and 0.04 eV at worst."], "outcome": "The top is a saddle that was converged on DFT's forces, with a negative curvature along its mode. DFT relaxations from its two sides gave the structures before and after it. Those could stop at 0.05 eV/Å, so either may be a shelf and no true minimum.", "top_above_the_free_molecule_eV": {"covered": {"r²SCAN+rVV10": 0.17, "RPBE": 2.31, "signs": "agree"}, "clean": {"rev-vdW-DF2": -0.07, "r²SCAN+rVV10": -0.03, "optB88-vdW": -0.06, "RPBE": 0.6}}, "top_above_the_products_eV": {"clean": {"rev-vdW-DF2": 1.54, "r²SCAN+rVV10": 1.74, "optB88-vdW": 1.6}}, "rise_of_the_top_from_the_clean_face_eV": {"r²SCAN+rVV10": 0.2, "optB88-vdW": 0.55, "RPBE": 1.72, "signs": "agree"}, "rates": {"about": "By transition-state theory, at kT/h over the highest in free energy of the top and the two sides, with no tunnelling, diffusion or count of equivalent paths. Where two fragments meet, a constant is per site, and is to be multiplied by both coverages. The adsorbate's atoms vibrate harmonically on a rigid slab, with imaginary modes and those under 50 cm⁻¹ raised to that, which understates the entropy of what is loosely bound. They leave out the layer's own vibrations and the entropy of its arrangements. The reactants apart have no energy here, so no rise to them is counted.", "°C": [200, 300, 400]}, "in_rev-vdW-DF2": {"apart": {"Cl*": "Cl to 1 Si", "SiH3*": "Si to 1 Si"}, "along_the_path": {"before": {"eV_against_the_top_on_the_structures_mesh": -0.73, "parting_Si1–Cl5_Å": 2.09, "bonded": "no bond to the slab"}, "top": {"eV_against_the_top_on_the_structures_mesh": 0.0, "parting_Si1–Cl5_Å": 2.37, "bonded": "Si to 1 Si; Cl to 1 Si"}, "after": {"eV_against_the_top_on_the_structures_mesh": -0.74, "parting_Si1–Cl5_Å": 3.16, "bonded": "Si to 1 Si; Cl to 1 Si"}}, "at_the_top": {"bonds_to_the_slab_Å": {"Si1–Si(s)": [2.68], "Cl5–Si(s)": [2.38]}, "own_bonds_Å": {"Si1–H2": 1.49, "Si1–H3": 1.52, "Si1–H4": 1.49, "Si1–Cl5": 2.37}, "bader_charge_e": -0.18, "bader_charges_e": {"Si1": 2.31, "H2": -0.6, "H3": -0.62, "H4": -0.62, "Cl5": -0.65}, "work_function_eV": {"the_layer_alone": 6.15, "with_it": 5.67}, "wavenumbers_cm-1": "221i 94 104 130 186 219 315 497 620 828 879 1012 1913 2151 2184", "to_the_nearest_spectators_Å": ["H3–C(l) 2.98", "Cl5–O(l) 3.08", "Cl5–C(l) 3.20"], "structure_Å": "Si1 0.00 0.00 2.05; H2 -0.93 0.79 2.89; H3 1.03 0.83 1.30; H4 0.88 -0.84 2.90; Cl5 -1.18 -2.02 1.66; Si(s) -1.24 0.73 -0.22; Si(s) -0.94 -1.66 -0.68; C(l) 3.56 2.18 0.45; O(l) -3.22 -4.26 2.27; C(l) -3.82 -0.92 0.20"}}, "notes": ["In rev-vdW-DF2 the reactant's state has a rearranged layer and slab, which by themselves lie 0.56 eV below those against which the top is taken. The path wasn't joined to it, so no energy or rate is taken from that state.", "The two faces' tops are bound in unlike ways, so their difference includes a change of path."], "doubts": ["Some of these results are doubtful; see the notes after them."], "notes_on_the_results": {"doubts": ["Cl*, with the layer, moves an atom of the slab by about 1.77 Å, so it doesn't simply lie on the face as that was cut.", "SiH3*, with the layer, moves an atom of the slab by about 1.64 Å, so it doesn't simply lie on the face as that was cut.", "In rev-vdW-DF2 1 of 4 starts of SiH3* didn't stay as they were. The lowest of those moved an atom of the surface by 2.3 Å, 0.64 eV below the given state, which may be short-lived.", "In rev-vdW-DF2 2 of 3 starts of SiH3* on the clean face didn't stay as they were. The lowest of those became SiH2* + H*, 0.44 eV below the given state, which may be short-lived.", "The top, with the layer, moves an atom of the slab by about 1.5 Å, so it doesn't simply lie on the face as that was cut.", "The layer itself may not last. In rev-vdW-DF2 a structure of it in which one of the slab's atoms left its site lay 1.03 eV lower, and was set aside."]}, "run_times": ["a search for a fragment's layers with the learned potential PET-MAD (140 atoms): 8,206 s on 16 vCPUs (AMD EPYC).", "anneals by molecular dynamics, and relaxations with a learned potential, and not DFT (108 atoms): 87 s on one shared H100.", "relaxations with a learned potential, and not DFT (108 atoms): 2 s on one shared H100.", "rev-vdW-DF2 relaxation of a slab in our DFT code, 5 runs (108 atoms): 245 to 382 s each on 16 vCPUs (AMD EPYC, Intel Xeon).", "rev-vdW-DF2 single point on a slab in our DFT code, with a search for lower electronic states, 3 runs (108 to 113 atoms): 22 to 532 s each on 16 vCPUs (AMD EPYC, Intel Xeon).", "a search for a fragment's poses with the learned potential PET-MAD (89 atoms): 133 s on 16 vCPUs (AMD EPYC).", "a search for a step's saddles with the learned potential PET-MAD, 2 runs (89 to 113 atoms): 1,237 to 1,645 s each on 16 vCPUs (AMD EPYC).", "a search for a fragment's poses among spectators with the learned potential PET-MAD (113 atoms): 941 s on 16 vCPUs (Intel Xeon).", "rev-vdW-DF2 search for a saddle and its ends in our DFT code, with the learned potential PET-MAD choosing the steps (113 atoms): 1,413 s on 16 vCPUs (Intel Xeon).", "r²SCAN+rVV10 single point on a slab in our DFT code, with a search for lower electronic states, 2 runs (108 to 113 atoms): 177 to 213 s each on 16 vCPUs (AMD EPYC, Intel Xeon).", "optB88-vdW single point on a slab in our DFT code, with a search for lower electronic states, 2 runs (108 to 113 atoms): 64 to 73 s each on 16 vCPUs (AMD EPYC, Intel Xeon).", "RPBE single point on a slab in our DFT code, with a search for lower electronic states, 2 runs (108 to 113 atoms): 49 to 51 s each on 16 vCPUs (AMD EPYC, Intel Xeon).", "rev-vdW-DF2 force constants of an adsorbate by finite differences in our DFT code (113 atoms): 902 s on 16 vCPUs (Intel Xeon)."]}